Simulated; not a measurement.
{"series": "Films of Ta3B2 (space group P4/mbm) with diffuse faces", "what_changes": "the face and the current's direction", "about": "These values are gathered from the members' own records, and the series may have further members that aren't given here. A pair of members is compared in the methods that have both. The methods disagree on it if two put it in opposite orders, each by more than any stated margin, and it's otherwise too close to tell if one is within that margin. Signs are counted likewise. A percentage is null where the mean size is within the margin. Agreement between methods doesn't show that they're right.", "quantities": [{"quantity": "the resistivity at 10 nm and 295 K, in µΩ cm", "methods_and_checks": ["Plane-wave PAW DFT, on perfect crystals, each at its functional's own 0 K lattice. Each film or square line is a flawless single crystal at 295 K, with the bulk's bands, and with walls that are assumed to scatter every electron diffusely. Grain boundaries, liners, surface states and confinement are left out, so the narrowest widths only show that model's limit. It's solved in the relaxation-time approximation, in which each state takes the transport time of the nearest patch of the Fermi surface in the bulk's full Boltzmann solution for scattering by phonons. A mean is over 192 evenly spread orientations, as for long grains in series. This model passed its lab check on elemental metals' films. With diffuse faces the main method differed from 16 measured rises in resistivity of thin single-crystal films, of 6 elemental metals and nearly all from one laboratory, by 39% on average (12 too low), where our limit for passing is 50%, and gave about half of the one magnet's. It differed from 12 less certain values by a factor of 1.5 on average. An earlier study of this model missed a stricter limit on more films. Lines are unchecked. No compound has a firm check. The indices count a conventional cell whose a, b and c are 6.18, 6.18 and 3.29 Å."], "members": [{"member": "(001), with the current along [100]", "r²SCAN": 25.3, "PBEsol": 23.3, "RPBE": 26.1, "r²SCAN with spin–orbit coupling": 27.3}, {"member": "(001), with the current at right angles to [100]", "r²SCAN": 25.3, "PBEsol": 23.3, "RPBE": 26.1, "r²SCAN with spin–orbit coupling": 27.3}, {"member": "(100), with the current along [001]", "r²SCAN": 11.9, "PBEsol": 11.1, "RPBE": 12.5, "r²SCAN with spin–orbit coupling": 12.2}, {"member": "(100), with the current at right angles to [001]", "r²SCAN": 20.1, "PBEsol": 19.2, "RPBE": 21.2, "r²SCAN with spin–orbit coupling": 21.1}, {"member": "(110), with the current along [001]", "r²SCAN": 11.9, "PBEsol": 11.2, "RPBE": 12.5, "r²SCAN with spin–orbit coupling": 12.3}, {"member": "(110), with the current at right angles to [001]", "r²SCAN": 17.2, "PBEsol": 15.8, "RPBE": 18.2, "r²SCAN with spin–orbit coupling": 18.4}, {"member": "(101), with the current along [010]", "r²SCAN": 23.3, "PBEsol": 21.6, "RPBE": 24.2, "r²SCAN with spin–orbit coupling": 25.0}, {"member": "(101), with the current at right angles to [010]", "r²SCAN": 18.6, "PBEsol": 17.4, "RPBE": 19.5, "r²SCAN with spin–orbit coupling": 19.9}, {"member": "(111), with the current along [10-1]", "r²SCAN": 18.4, "PBEsol": 17.3, "RPBE": 19.3, "r²SCAN with spin–orbit coupling": 19.6}, {"member": "(111), with the current at right angles to [10-1]", "r²SCAN": 19.6, "PBEsol": 18.4, "RPBE": 20.6, "r²SCAN with spin–orbit coupling": 21.0}], "agreement": {"margin": 0.2, "all methods": {"on_each_member's_sign": {"agree": 10, "disagree": 0}, "on_each_pair's_order": {"agree": 41, "disagree": 0, "too_close_to_tell": 4}}, "PBEsol against r²SCAN": {"on_each_member's_sign": {"agree": 10, "disagree": 0}, "on_each_pair's_order": {"agree": 42, "disagree": 0, "too_close_to_tell": 3}, "mean_difference": -1.3, "mean_absolute_difference_as_percent_of_the_mean_size": 6.8, "mean_absolute_difference_in_changes_between_members_as_percent_of_their_mean_size": 10.0}, "RPBE against r²SCAN": {"on_each_member's_sign": {"agree": 10, "disagree": 0}, "on_each_pair's_order": {"agree": 42, "disagree": 0, "too_close_to_tell": 3}, "mean_difference": 0.86, "mean_absolute_difference_as_percent_of_the_mean_size": 4.5, "mean_absolute_difference_in_changes_between_members_as_percent_of_their_mean_size": 3.4}, "r²SCAN with spin–orbit coupling against r²SCAN": {"on_each_member's_sign": {"agree": 10, "disagree": 0}, "on_each_pair's_order": {"agree": 41, "disagree": 0, "too_close_to_tell": 4}, "mean_difference": 1.25, "mean_absolute_difference_as_percent_of_the_mean_size": 6.5, "mean_absolute_difference_in_changes_between_members_as_percent_of_their_mean_size": 12.2}}}]}